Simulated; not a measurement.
{"formula": "Ca2BiH", "space_group": "P4/nmm", "property": "electric field gradients and quadrupole couplings", "method": {"name": "r²SCAN", "program": "dft", "known_error": "In our tests on 74 crystals, 83 quadrupole couplings of various elements lay typically 10% from the measured ones, and within 25% four times in five, though small ones can be far off."}, "notes": ["The gradients are for atoms at rest. Vzz is the tensor's principal value of largest size. A coupling is the size of eQVzz/h, for the isotope's tabulated quadrupole moment Q (Stone, IAEA, INDC(NDS)-0833, 2021, and for Bi arXiv:2503.19488). A site's number counts its element's sites in the structure's order. The gradients are calculated with harder PAW data than usual, which can change the gradients at elements other than Bi by about a tenth.", "Spin–orbit coupling is left out, which can move the gradients at and beside Bi. In our tests it moved some heavy elements' by next to nothing, and Bi's in Bi₂Se₃ by over half.", "Our tests had no ²H.", "The remaining notes are on the crystal's structure and ground state.", "Without spin–orbit coupling, the gap in r²SCAN of a compound of Pb, Bi or Po can be far wider than the real one, as it is in PbTe and Bi₂Te₃.", "With spin–orbit coupling a gap in r²SCAN is usually too narrow, so it needn't be nearer the real one than the gap without."], "values": {"sites": {"Ca1": {"Vzz_1e21_V_per_m2": -1.69, "asymmetry": 0.0, "isotope": "43Ca", "quadrupole_coupling_size_MHz": 1.67, "highest_NQR_line_MHz": 0.358}, "Ca2": {"Vzz_1e21_V_per_m2": -1.3, "asymmetry": 0.0, "isotope": "43Ca", "quadrupole_coupling_size_MHz": 1.28, "highest_NQR_line_MHz": 0.275}, "Bi": {"Vzz_1e21_V_per_m2": 0.95, "asymmetry": 0.0, "Vzz_axis": "along c (along its bonds to Ca and H)", "isotope": "209Bi", "quadrupole_coupling_size_MHz": 9.65, "highest_NQR_line_MHz": 1.61}, "H": {"Vzz_1e21_V_per_m2": -0.012, "asymmetry": 0.0, "isotope": "2H", "quadrupole_coupling_size_MHz": 0.0009, "highest_NQR_line_MHz": 0.0006}}}, "structure": {"origin_choice": 2, "cell": {"a": 4.656, "c": 8.762}, "sites": [["Ca", "2a", 0.75, 0.25, 0], ["Ca", "2c", 0.25, 0.25, 0.3477], ["Bi", "2c", 0.25, 0.25, 0.7204], ["H", "2c", 0.25, 0.25, 0.0848]], "relaxed_in": "r²SCAN", "starting_structure": "a calculated one, made by putting other elements into a structure from the Materials Project or the Crystallography Open Database and relaxing it with the learned potential PET-OMat"}, "ground_state": {"method": "r²SCAN", "program": "dft", "energy_above_hull_meV_per_atom": 0, "magnetic_order": "none"}, "notes_on_the_results": {"notes": ["By Löwdin's projections, Bi's p orbital along the axis of Vzz holds 1.40 electrons, and the two across it 1.41 each on average. These counts move charge from anions to cations, so they compare only between sites with like neighbours, and to about 0.03 electron. In our tests an imbalance of under 0.2 electron followed the gradient poorly."]}, "run_times": {"this_property": ["r²SCAN single point with electric field gradients (8 atoms, 192 k-points, 800 eV cutoff): 12 s on 4 vCPUs (AMD EPYC).", "r²SCAN single point (8 atoms, 192 k-points): 4 s on 4 vCPUs (AMD EPYC).", "Together these used 64 vCPU-seconds."]}}